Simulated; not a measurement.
{"formula": "FePd6Au5", "space_group": "Cmmm", "property": "Mössbauer parameters", "of": {"nucleus": "197Au"}, "method": {"name": "r²SCAN", "program": "dft", "known_error": "Those of linear gold(I) were 11 to 38% too small, and those of square-planar gold(III) up to 1.9 mm/s off, most of all where the measured one is near zero. These runs use the DFT code's usual PAW data, as the ground state did."}, "notes": ["The hyperfine field rests on the calculated magnetic order, leaves out its orbital and dipolar parts, which can be as large, and isn't given as a value. It has hardly been tested at this nucleus, and may be several times off.", "Spin–orbit coupling is left out, which can move the gradients at and beside Au. In our tests it moved some heavy elements' by next to nothing, and Bi's in Bi₂Se₃ by over half.", "The gradients are those of the magnetic state, whose order, uneven filling of the orbitals or slight distortion can give a site a gradient or an asymmetry that the structure's symmetry forbids.", "The remaining notes are on the crystal's structure and ground state.", "r²SCAN puts the magnetic metals Cr, Fe and Co too low in energy beside many of their compounds, so one that has been made can seem unstable, most of all where that element is among its competing phases.", "r²SCAN can give a metal moments that are too large, or that the real one lacks, and can choose the wrong order."], "caution": "Some of these results are doubtful; see the notes after them.", "structure": {"cell": {"a": 4.077, "b": 12.218, "c": 7.622}, "sites": [["Fe", "2a", 0, 0, 0], ["Pd", "4l", 0, 0.5, 0.2363], ["Pd", "8n", 0, 0.1625, 0.2438], ["Au", "2d", 0, 0, 0.5], ["Au", "4i", 0, 0.3338, 0], ["Au", "4j", 0, 0.3339, 0.5]], "relaxed_in": "r²SCAN", "starting_structure": "a calculated one from the Alexandria database"}, "values": {"sites": {"Au1": {"isomer_shift_mm_per_s": null, "quadrupole_splitting_mm_per_s": -0.34, "Vzz_1e21_V_per_m2": -2.97, "asymmetry": 0.71, "Vzz_axis": "along b", "contact_hyperfine_field_T": null}, "Au2": {"isomer_shift_mm_per_s": null, "quadrupole_splitting_mm_per_s": -0.39, "Vzz_1e21_V_per_m2": -3.64, "asymmetry": 0.05, "Vzz_axis": "along c", "contact_hyperfine_field_T": null}, "Au3": {"isomer_shift_mm_per_s": null, "quadrupole_splitting_mm_per_s": 0.23, "Vzz_1e21_V_per_m2": 2.06, "asymmetry": 0.6, "Vzz_axis": "along b", "contact_hyperfine_field_T": null}}}, "ground_state": {"method": "r²SCAN", "program": "dft", "energy_above_hull_meV_per_atom": 6, "magnetic_order": "ferromagnetic", "kind_of_order_is_decided_in_this_method": false}, "notes_on_the_results": {"notes": ["The parameters are for atoms at rest. Velocities are for the γ ray of 77.3 keV. The splitting has the sign of eQVzz, for the ground level's tabulated quadrupole moment Q of +547 mb (Stone, IAEA, INDC(NDS)-0833, 2021). A site's number counts its element's sites in the structure's order.", "At Au1 the isomer shift comes out as +0.56 mm/s.", "At Au1 the calculation gives a contact hyperfine field of −23.2 T, counted as positive along the crystal's net spin moment.", "At Au2 the isomer shift comes out as +1.50 mm/s.", "At Au2, a coarser mesh of k-points changes the quadrupole splitting by 0.02 mm/s.", "At Au2 the calculation gives a contact hyperfine field of −22.4 T, counted as positive along the crystal's net spin moment.", "At Au3 the isomer shift comes out as +0.41 mm/s.", "At Au3 the calculation gives a contact hyperfine field of −14.5 T, counted as positive along the crystal's net spin moment.", "By Löwdin's projections in the DFT code, Au1's d orbitals hold 9.73 electrons, and dxy + dx²−y² − (dxz + dyz)/2 − dz² is +0.01, with z along the axis of Vzz; Au2's d orbitals hold 9.71 electrons, and dxy + dx²−y² − (dxz + dyz)/2 − dz² is −0.01, with z along the axis of Vzz; Au3's d orbitals hold 9.74 electrons, and dxy + dx²−y² − (dxz + dyz)/2 − dz² is 0.00, with z along the axis of Vzz. These counts move charge from anions to cations, so they compare only between sites with like neighbours, and to about 0.03 electron. A positive imbalance makes Vzz more positive, but uneven p orbitals, which aren't counted, often outweigh it.", "The isomer shift is against a source in Pt, from the density at the nucleus by a straight line that is fitted to the measured shifts of 12 sites. It misses those by nearly a fifth of their range, so the shift isn't given as a value.", "The remaining notes are on the crystal's structure and ground state.", "The magnetic order is undecided, since the lowest states are too close to rank with confidence."]}, "run_times": {"this_property": ["r²SCAN single point with electric field gradients (12 atoms, 1,120 k-points, spin-polarised): 2.7 min on 16 vCPUs (Intel Xeon).", "r²SCAN single point with electric field gradients on a coarser k-mesh as a check (12 atoms, 480 k-points, spin-polarised): 92 s on 16 vCPUs (Intel Xeon).", "r²SCAN single point (12 atoms, 576 k-points, spin-polarised): 69 s on 16 vCPUs (AMD EPYC).", "Together these used 86 vCPU-minutes."]}}